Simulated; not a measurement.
{"formula": "Zn(HSO4)2", "space_group": "P2_1/c", "property": "refractive index and optical absorption", "method": {"name": "r²SCAN by independent particles, moved to HSE06's gap, without excitons, local fields, phonons or spin–orbit coupling", "program": "dft", "known_error": "In our tests on 54 crystals with direct gaps over 1.2 eV, it missed the refractive index measured below the gap by 3% on average, while Abbe numbers were about a quarter too high, and absorption near the edge was often only half the measured."}, "notes": ["The onsets share the error of HSE06's gap. In our tests on 19 crystals other than halides to which it gave over 6 eV, HSE06 missed the measured gap, mostly an edge of absorption, by 0.65 eV on average, and was usually too narrow.", "The remaining notes are on the crystal's structure and ground state.", "The gap in r²SCAN is typically 20 to 30% too narrow, by our tests."], "values": {"refractive_index_at_long_wavelengths": 1.59, "electronic_permittivity": 2.52, "refractive_index_at_589_nm": 1.6, "refractive_index_at_589_nm_by_polarisation": {"at 8° from c": 1.58, "along b": 1.61, "nearly perpendicular to the bc plane": 1.61}, "birefringence_at_long_wavelengths": 0.034, "birefringence_at_589_nm": 0.035, "abbe_number": 82, "onset_of_direct_absorption_at_1_per_μm_eV": 8.08, "onset_above_band_gap_eV": 0.95, "onset_of_direct_absorption_at_10_per_μm_eV": 8.61, "direct_absorption_at_589_nm_per_μm": 0, "efficiency_of_an_ideal_solar_cell_0.5_μm_thick_by_direct_absorption_percent": 0.0}, "structure": {"cell": {"a": 4.888, "b": 8.324, "c": 8.061, "beta": 117.83}, "sites": [["Zn", "2a", 0, 0, 0], ["H", "4e", 0.4257, 0.018, 0.6481], ["S", "4e", 0.3296, 0.6785, 0.2778], ["O", "4e", 0.0664, 0.6278, 0.3027], ["O", "4e", 0.3029, 0.6522, 0.7208], ["O", "4e", 0.3175, 0.5869, 0.1063], ["O", "4e", 0.3737, 0.1469, 0.0585]], "relaxed_in": "r²SCAN", "starting_structure": "a calculated one from the Materials Project"}, "ground_state": {"method": "r²SCAN", "program": "dft", "energy_above_hull_meV_per_atom": 0, "magnetic_order": "none"}, "notes_on_the_results": {"notes": ["Every transition is moved up by 1.35 eV, which makes the least direct gap 7.12 eV, as in HSE06. That is also its band gap.", "The transition across r²SCAN's least direct gap, at Γ, is forbidden or nearly so: its Kane energy 2|p|²/m is under 0.01 eV. The first transition at that point whose mean Kane energy is 1 eV or more lies 2.04 eV higher.", "Direct absorption that is under 1 per μm, but can still matter in a thick piece, begins at the least direct gap of 7.12 eV.", "Some polarisation reaches 1 per μm at 7.91 eV, and at 8.36 eV all of them do, a spread of 0.45 eV. The first polarisation lies nearly perpendicular to the bc plane and the last along c, 87° apart.", "Up to 14 eV, the mean ε₂, smoothed, has a peak of 3.5 at 11.6 eV."]}, "run_times": {"this_property": ["HSE06 single point with band energies (26 atoms, 20 k-points, bands at 6 k-points): 22 s on 16 vCPUs (AMD EPYC).", "r²SCAN single point with independent-particle optics, 2 runs (26 atoms, 60 k-points): 31 s (1 k-point for the optics, 49 empty bands) and 7.7 min (72 empty bands) on 4 vCPUs (AMD EPYC).", "Together these used 39 vCPU-minutes."]}}